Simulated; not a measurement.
{"formula": "Ge2SeI2", "space_group": "R-3m", "property": "effective masses", "method": {"name": "r²SCAN+rVV10 without spin–orbit coupling or phonons, as the bare bands' conductivity masses, averaged over each edge's carriers at 300 K", "program": "The DFT code and BoltzTraP2 26.3.1", "known_error": "In our tests against HSE06 with spin–orbit coupling, r²SCAN's mean masses were 8% off for the electrons of 12 semiconductors and 13% off for the holes of nine, which were mostly too light."}, "notes": ["A carrier's mass is the harmonic mean over directions.", "The distance to the next band is the least at one k-point, among the states within 0.1 eV of the edge.", "Spin–orbit coupling on its heavy atoms can change the masses markedly.", "The remaining notes are on the crystal's structure and ground state.", "The gap in r²SCAN+rVV10 is typically 20 to 30% too narrow, by our tests."], "caution": "The crystal's structure or ground state is in some doubt; see the notes after the results.", "structure": {"cell": {"a": 4.102, "c": 30.437}, "sites": [["Ge", "6c", 0, 0, 0.3842], ["Se", "3a", 0, 0, 0], ["I", "6c", 0, 0, 0.2228]], "relaxed_in": "r²SCAN+rVV10", "starting_structure": "a calculated one from the Alexandria database"}, "values": {"electron_mass_mₑ": 0.31, "electron_masses_by_direction_mₑ": {"in the ab plane": 0.24, "along c": 0.73}, "electron_density_of_states_mass_mₑ": 0.31, "effective_density_of_conduction_states_at_300_K_per_cm3": 4.3e+18, "conduction_bottom_at": "Γ", "distance_to_the_next_conduction_band_eV": 0.23, "hole_mass_mₑ": 0.32, "hole_masses_by_direction_mₑ": {"in the ab plane": 0.25, "along c": 0.73}, "hole_density_of_states_mass_mₑ": 0.33, "effective_density_of_valence_states_at_300_K_per_cm3": 4.7e+18, "valence_top_at": "Γ", "distance_to_the_next_valence_band_eV": 1.26}, "ground_state": {"method": "r²SCAN+rVV10", "program": "dft", "energy_above_hull_meV_per_atom": 46, "magnetic_order": "none"}, "notes_on_the_results": {"notes": ["The remaining notes are on the crystal's structure and ground state.", "The crystal's relaxation moved far from the starting structure.", "The crystal's relaxation began in space group C2/m with 5 atoms in the primitive cell, and ended within 0.03 Å of the higher symmetry of space group R-3m."]}, "run_times": {"this_property": ["r²SCAN+rVV10 single point with band energies (5 atoms, 72 k-points, bands at 98 k-points): 16 s on 4 vCPUs (AMD EPYC).", "r²SCAN+rVV10 single point with band energies, 4 runs (5 atoms, 72 k-points): from 7 s (bands at 320 k-points) to 9 s (bands at 260 k-points) on 16 vCPUs (Intel Xeon), summing to 32 s.", "BoltzTraP2, band interpolation and Boltzmann transport (5 atoms, 4 bands, 619 irreducible k-points): 6 s on 4 vCPUs (Intel Xeon).", "Together these used 10 vCPU-minutes."]}}